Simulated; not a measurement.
{"formula": "Y4In5Ga2", "space_group": "P2/m", "property": "relaxed structure and formation energy", "method": {"name": "r²SCAN", "program": "dft", "known_error": "On alloys and other crystals with few anions or none in our tests, it missed measured formation enthalpies by 0.05 eV per atom and volumes by 1.5% on average. Its competing phases and elements may have used any of our builds. Put on one zero, their energies agreed within 0.13 meV per atom in nine of ten, but about one magnetic run in fifty ended in another state."}, "notes": ["A learned potential took the relaxation's first steps, and DFT finished it. No distortion of lower symmetry was looked for, except any that an order of spins or orbitals brings, so the crystal may be unstable against one.", "The hull is built from a list of measured and predicted phases of these elements, in the same method. Most of those were relaxed by a learned potential and then loosely by DFT, which in a few left the potential's cell as it was.", "In our tests the cohesive energies of 22 transition metals missed by 0.4 eV per atom on average, and a compound carries its elements' errors in proportion.", "The states at the Fermi level are averaged over about 0.1 eV.", "A label such as Y1 counts that element's sites, in the structure's order.", "The formation energy is relative to hcp Y (ferromagnetic in r²SCAN, unlike the real metal; the moments lower that metal by about 40 meV per Y atom), tetragonal In and α-Ga.", "Our list of phases has no other structure of this formula, so none was compared."], "values": {"formation_energy_eV_per_atom": -0.595, "energy_above_hull_meV_per_atom": 68, "cohesive_energy_eV_per_atom": 3.7, "band_gap_eV": 0.0, "states_at_fermi_level_per_eV_per_atom": 0.51, "unenhanced_sommerfeld_coefficient_mJ_per_K2_per_mol_of_atoms": 1.19, "density_g_per_cm3": 6.51, "volume_Å3_per_atom": 24.81, "magnetic_order": "none", "dimensions_of_bonding": 3, "is_polar": false, "nearest_neighbours_Å": {"Ga–Ga": 2.56, "In–Ga": 2.88, "Y–Ga": 3.0, "In–In": 3.1}, "neighbours": {"Y1": "4 Ga (2 at 3.03 and 2 at 3.09 Å) and 6 In (2 at 3.22, 2 at 3.27 and 2 at 3.34 Å)", "Y2": "2 Ga at 3.00 Å and 8 In at 3.22 to 3.31 Å", "In1": "4 In at 3.10 Å and 4 Y at 3.22 Å", "In2": "1 Ga at 2.92 Å, 3 In (1 at 3.10, 1 at 3.26 and 1 at 3.54 Å) and 6 Y (2 at 3.22, 2 at 3.31 and 2 at 3.34 Å)", "In3": "1 Ga at 2.88 Å, 3 In (1 at 3.10, 1 at 3.34 and 1 at 3.54 Å) and 6 Y (2 at 3.25, 2 at 3.27 and 2 at 3.30 Å)", "Ga": "1 Ga at 2.56 Å, 2 In at 2.88 and 2.92 Å and 6 Y (2 at 3.00, 2 at 3.03 and 2 at 3.09 Å)"}, "shortest_distances_of_other_pairs_Å": {"Y–Y": 3.76}, "lowest_mixture_of_other_formulas": [{"formula": "Y2InGa2", "space_group": "P4/mbm", "share_of_atoms": 0.455, "formation_energy_eV_per_atom": -0.751, "structure_is_from": "OQMD"}, {"formula": "Y3In5", "space_group": "Pnma", "share_of_atoms": 0.364, "formation_energy_eV_per_atom": -0.621, "structure_is_from": "the Materials Project"}, {"formula": "YIn3", "space_group": "Pm-3m", "share_of_atoms": 0.182, "formation_energy_eV_per_atom": -0.528, "structure_is_from": "the Materials Project"}], "energy_above_that_mixture_meV_per_atom": 68}, "structure": {"cell": {"a": 7.799, "b": 3.765, "c": 9.31, "beta": 93.36}, "sites": [["Y", "2m", 0.2619, 0, 0.5814], ["Y", "2m", 0.2999, 0, 0.1403], ["In", "1b", 0, 0.5, 0], ["In", "2n", 0.051, 0.5, 0.3327], ["In", "2n", 0.3525, 0.5, 0.8624], ["Ga", "2n", 0.4256, 0.5, 0.3739]], "relaxed_in": "r²SCAN", "before_relaxation": {"source": "a calculated one from the Alexandria database", "space_group": "P2/m", "cell": {"a": 7.783, "b": 3.629, "c": 9.736, "beta": 95.14}, "sites": [["Y", "2m", 0.2497, 0, 0.5657], ["Y", "2m", 0.3187, 0, 0.1323], ["In", "1b", 0, 0.5, 0], ["In", "2n", 0.0507, 0.5, 0.3149], ["In", "2n", 0.3278, 0.5, 0.8477], ["Ga", "2n", 0.4314, 0.5, 0.3719]]}}, "notes_on_the_results": {"notes": ["No lower state came from starting with parallel or opposed spins. The first, coarse run had moments, which died in the relaxation."]}, "run_times": {"relaxation_and_ground_state": ["The learned potential PET-MAD, first guess at the structure, which DFT may not use (11 atoms): 12 s on 4 vCPUs (AMD EPYC).", "r²SCAN single point, 5 runs (11 atoms): from 11 s (120 k-points, light settings) to 24 s (48 k-points, spin-polarised) on 4 vCPUs (AMD EPYC), summing to 69 s.", "r²SCAN single point, 9 runs: from 7 s (11 atoms, 120 k-points, spin-polarised, light settings) to 22 s (22 atoms, 60 k-points, spin-polarised, light settings) on 16 vCPUs (AMD EPYC), summing to 2.1 min.", "r²SCAN relaxation, 3 runs (11 atoms, 7 steps): from 29 s (320 k-points) to 38 s (144 k-points, spin-polarised) on 16 vCPUs (AMD EPYC), summing to 1.7 min.", "r²SCAN single point with band energies (11 atoms, 160 k-points, bands at 226 k-points): 16 s on 16 vCPUs (AMD EPYC).", "Together these used 71 vCPU-minutes."]}}